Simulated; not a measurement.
{"formula": "V3S", "space_group": "P4_2/nbc", "property": "dilute substitutional solute", "of": {"solute": "Si"}, "method": {"name": "r²SCAN supercell, relaxed in a fixed cell and corrected for its strain", "program": "dft", "known_error": "In pure non-magnetic metals, plain r²SCAN missed 22 measured heats of solution by 0.13 eV on average and up to 0.5, 32 changes of volume by 0.6 Å³ and up to 3.8, with transition metals' the worst, and 18 bindings with a vacancy by 0.07 eV and up to 0.2, and all three heats at saturation were 0.3 to 0.7 eV too high; no compound was checked."}, "notes": ["One atom of Si took the place of one of S or V in a supercell of 96 atoms that repeats every 9.3 Å, and the atoms were relaxed in the fixed cell. Each of four unlike sites was calculated.", "An element's sites are numbered in the order in which the structure lists them."], "values": {"replaces": "S", "heat_of_solution_from_its_element_eV": -2.04, "chemical_potential_of_the_replaced_atom_for_that_heat_from_its_element_eV": -2.64, "heat_of_solution_at_saturation_eV": 0.07, "change_of_volume_Å3_per_solute_atom": 3.3}, "structure": {"origin_choice": 2, "cell": {"a": 9.277, "c": 4.624}, "sites": [["V", "8h", 0.6026, 0.25, 0], ["V", "8j", 0.0471, 0.0471, 0.25], ["V", "8j", 0.6603, 0.6603, 0.25], ["S", "8i", 0.541, 0.25, 0.5]], "relaxed_in": "r²SCAN", "starting_structure": "a calculated one from the Materials Project"}, "ground_state": {"method": "r²SCAN", "program": "dft", "energy_above_hull_meV_per_atom": 32, "magnetic_order": "none"}, "notes_on_the_results": {"notes": ["Its heat of solution on S is −2.04 eV, counted from Si (space group Fd-3m), so dissolving it gives off heat. By these energies the host lies above a mixture of other phases, and so can't grow in equilibrium. The conditions that those would set stand in for its growth, with a chemical potential, counted from the element at 0 K, of −2.64 eV for S. The heat would be 0.75 eV on V3, 0.79 eV on V2 and 2.38 eV on V1. At saturation the heat on S is 0.07 eV, with chemical potentials, counted from the elements at 0 K, of −2.11 eV for Si and −2.64 eV for S, in equilibrium with elemental V, solid VS from the Materials Project and solid V₁₃Si₃ from our own calculations. That heat depends on how stable solid V₁₃Si₃ really is, for which only a predicted structure was used. The higher the heat at saturation, the less dissolves. The host lies 32 meV per atom above its competing phases of other formulas, and is taken as level with them for the chemical potentials, which is a convention: setting them by the host and some of those phases could move a heat by many times that much.", "With the Si on S, relaxing moves the nearest atoms: 8 V by 0.05 Å outwards on average. The Si ends 0.04 Å off the site, and as nearest neighbours has 8 V at 2.41 Å. By the cell's stress and the host's bulk modulus, each atom of Si would swell the crystal by 3.3 Å³, or 27% of a mean atom's volume. This state has no moments, and no run started with one on the solute.", "On V3 the Si would change the volume by +0.2 Å³, and has 10 V at 2.37 to 2.84 Å and 2 S at 2.53 Å. On V2 it would change the volume by +0.2 Å³, and has 2 S at 2.50 Å and 9 V at 2.62 to 2.79 Å. On V1 it would change the volume by +4.3 Å³, and has 5 V at 2.48 to 2.68 Å and 4 S at 2.48 to 2.68 Å.", "No site between the atoms was calculated. Each cell was relaxed again after the Si had been pushed 0.3 Å off its place, so that no symmetry could hold it. That gained no more than 0.02 eV. A lower form may still have been missed. Zero-point motion and the entropy of vibrations are left out."]}, "run_times": {"this_property": ["Choice of a supercell: 3 s on 16 vCPUs (AMD EPYC).", "r²SCAN single point (32 atoms, 450 k-points): 31 s on 16 vCPUs (AMD EPYC).", "r²SCAN single point, 10 runs: from 27 s (32 atoms, 450 k-points) to 5.4 min (96 atoms, 150 k-points) on 16 vCPUs (AMD EPYC), summing to 33 min.", "r²SCAN relaxation in a fixed cell, 12 runs (96 atoms, 18 k-points): from 82 s (4 steps) to 3.5 min (8 steps) on 16 vCPUs (AMD EPYC), summing to 24 min.", "Together these used 15 vCPU-hours.", "Its runs, timed or not, include those on the perfect crystal, but not any shared ones behind its elements' energies and its competing phases."]}}